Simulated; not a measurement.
{"formula": "K2CeSnTe4", "space_group": "P2/m", "property": "magnetic ordering temperature, exchange couplings and magnons", "method": {"name": "r²SCAN linear response, with a classical Monte Carlo", "program": "The DFT code and UppASD 6.0.2"}, "notes": ["The spins are turned slightly, with all the electrons free to relax, and the energy is mapped on E = −Σ J e·e over pairs of unit vectors, so a positive J favours parallel spins.", "The response is on a k-mesh of 288 points, with 92 empty bands and a smearing of 0.1 eV.", "The Curie–Weiss temperature is much rougher than an ordering temperature, and can have the wrong sign where couplings compete.", "The remaining notes are on the crystal's structure and ground state.", "r²SCAN leaves the 4f electron of trivalent Ce at the Fermi level, which can make an insulator a metal. A partly filled 4f shell has several states in r²SCAN, and a calculation can end in one that is up to 0.1 eV per atom above the lowest.", "r²SCAN+rVV10 can give a metal moments that are too large, or that the real one lacks, and can choose the wrong order."], "caution": "Some of these results are doubtful; see the notes after them.", "structure": {"cell": {"a": 7.938, "b": 4.507, "c": 8.514, "beta": 107.6}, "sites": [["K", "1a", 0, 0, 0], ["K", "1e", 0.5, 0.5, 0], ["Ce", "1f", 0, 0.5, 0.5], ["Sn", "1g", 0.5, 0, 0.5], ["Te", "2m", 0.2424, 0, 0.7143], ["Te", "2n", 0.2669, 0.5, 0.2895]], "relaxed_in": "r²SCAN+rVV10", "starting_structure": "a calculated one from the Alexandria database"}, "values": {"curie_temperature_K": null}, "ground_state": {"method": "r²SCAN+rVV10", "program": "dft", "energy_above_hull_meV_per_atom": 50, "magnetic_order": "ferromagnetic"}, "notes_on_the_results": {"notes": ["Because of the f moments of Ce, none of the figures below is given as a value.", "In this calculation it is a metal. Its spins are Ce 0.86 μB, with what they induce around them. Spin–orbit coupling is left out, and the functional describes the f moments of Ce badly, so what follows may be far from the truth.", "The chief couplings in meV, each with the first atom's number of such neighbours: Ce–Ce −0.25 (2 at 4.51 Å), +0.07 (2 at 7.94 Å), −0.08 (2 at 9.01 Å).", "All of one atom's couplings add up to: Ce −0.54 meV. The model fades them out between 7 and 14 Å, and each sum is of the faded ones, though the chief couplings are given whole.", "Cooled in UppASD, the model ends in another collinear order, 0.52 meV per spin below this order. In that state the Ce–Ce pairs at 4.51 Å that are parallel in this order have a mean cosine of −1.00, and the Ce–Ce pairs at 9.63 Å that are parallel in this order have a mean cosine of −1.00.", "In a classical Monte Carlo (UppASD) the cooled state orders at 0.72 K, against 2.0 K in mean field. That state isn't the collinear order that was calculated. Couplings from small turns may not hold so far from the calculated order, so they suggest only that turning some spins would lower it. In one direction its order has next to no stiffness, since its layers or chains are hardly coupled or since couplings cancel, and a lone layer or chain of such spins never quite orders. So the Monte Carlo's figure is only an estimate: the temperature at which the order spreads across the finite sample that was simulated, or across one of its layers. Whether and where the real crystal orders would depend on its anisotropy and on quantum fluctuations, which are left out. The Curie–Weiss temperature is −2.1 K.", "The remaining notes are on the crystal's structure and ground state.", "Spin–orbit coupling takes the ground state's density of states at the Fermi level from 1.12 to 0.60 per eV per atom. So large a change may come from a sharp peak, and is then unreliable."]}, "run_times": {"this_property": ["r²SCAN single point (8 atoms, 54 k-points, spin-polarised, light settings): 56 s on 4 vCPUs (Intel Xeon).", "r²SCAN single point with exchange couplings (8 atoms, 288 k-points, spin-polarised): 8.2 min on 32 vCPUs (Intel Xeon).", "UppASD, classical Heisenberg Monte Carlo temperature scan with the model's ground state (1 spin and 19 couplings per cell, supercells of some thousands of spins): 29 s on 16 vCPUs (Intel Xeon).", "Together these used 4.5 vCPU-hours."]}}